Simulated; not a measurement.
{"formula": "MgV4O8F4", "space_group": "P1", "property": "magnetic ordering temperature, exchange couplings and magnons", "method": {"name": "r²SCAN+U (U = 1 eV on V) fit to collinear orders' energies, with a classical Monte Carlo", "program": "The DFT code and UppASD 6.0.2", "known_error": "On oxides and fluorides with a U it was mostly too low, and came within a quarter of the measured ordering temperature for 7 of 9 in our first test but only 1 of 11 in a second, where it gave 0.1 to 2 times the measured one, and it was far too high for a ferromagnetic iodide."}, "notes": ["These values belong to the calculated collinear order, which may well not be the real one, and another order would have others.", "The couplings are from the energies of collinear orders, with the relaxed crystal held. 27 runs were made, in cells of up to 34 atoms. The k-meshes have 45 to 90 points.", "The Curie–Weiss temperature is much rougher than an ordering temperature, and can have the wrong sign where couplings compete.", "A coupling's neighbours are the number of such pairs that an atom of its first site has, on average.", "With the same couplings, quantum spins S would have mean-field and Curie–Weiss temperatures (S + 1)/S times as large as these classical ones.", "With a U the couplings and magnons may still be too strong. Classical spins order too low, which can hide that in the temperature.", "An element's sites are numbered as they come in the structure.", "The remaining notes are on the crystal's structure and ground state.", "r²SCAN+U can choose the wrong magnetic order, or give one to a crystal that really has none.", "A U can give moments to a compound with one d electron that really has none, as it does the metal SrVO₃, and VO₂, whose ions really pair."], "caution": "Some of these results are doubtful; see the notes after them.", "values": {"neel_temperature_K": null, "mean_field_temperature_K": 12, "curie_weiss_temperature_K": 9.0, "model_keeps_the_order": true, "magnon_bandwidth_meV": 11, "fastest_magnon_speed_km_per_s": 1.1, "mean_spins_with_what_they_induce_μB": {"V2": 1.0, "V4": 1.0}, "chief_couplings": [{"pair": "V2–V4", "distance_Å": 4.79, "neighbours": 1, "spins": "parallel", "J_meV": 0.45}, {"pair": "V2–V4", "distance_Å": 5.33, "neighbours": 1, "spins": "parallel", "J_meV": -0.17}, {"pair": "V2–V4", "distance_Å": 5.38, "neighbours": 1, "spins": "opposed", "J_meV": 0.25}, {"pair": "V2–V4", "distance_Å": 5.43, "neighbours": 1, "spins": "opposed", "J_meV": 0.09}, {"pair": "V2–V4", "distance_Å": 5.47, "neighbours": 1, "spins": "parallel", "J_meV": 1.36}, {"pair": "V2–V4", "distance_Å": 5.67, "neighbours": 1, "spins": "opposed", "J_meV": -0.74}, {"pair": "V2–V4", "distance_Å": 6.71, "neighbours": 1, "spins": "parallel", "J_meV": 0.22}, {"pair": "V2–V4", "distance_Å": 6.85, "neighbours": 1, "spins": "opposed", "J_meV": 0.02}, {"pair": "V4–V4", "distance_Å": 4.97, "neighbours": 2, "spins": "parallel", "J_meV": 0.43}, {"pair": "V4–V4", "distance_Å": 5.33, "neighbours": 2, "spins": "parallel", "J_meV": 0.08}, {"pair": "V4–V4", "distance_Å": 5.71, "neighbours": 2, "spins": "parallel", "J_meV": 0.08}, {"pair": "V2–V2", "distance_Å": 5.33, "neighbours": 2, "spins": "parallel", "J_meV": 0.35}, {"pair": "V2–V2", "distance_Å": 5.71, "neighbours": 2, "spins": "parallel", "J_meV": -0.08}]}, "structure": {"cell": {"a": 4.975, "b": 5.333, "c": 8.836, "alpha": 82.46, "beta": 77.57, "gamma": 67.19}, "sites": [["Mg", "1a", -0.0055, 0.0106, -0.0027], ["V", "1a", 0.0092, 0.6421, 0.4356], ["V", "1a", 0.2353, -0.0031, 0.6423], ["V", "1a", 0.3281, 0.434, 0.8979], ["V", "1a", 0.6595, 0.5443, 0.1654], ["O", "1a", -0.001, 0.6172, 0.0164], ["O", "1a", 0.0371, 0.3919, 0.5686], ["O", "1a", 0.1588, 0.8759, 0.4977], ["O", "1a", 0.267, 0.1811, 0.83], ["O", "1a", 0.3076, 0.5121, 0.3015], ["O", "1a", 0.3982, 0.6571, 0.7568], ["O", "1a", 0.6007, 0.3327, 0.0129], ["O", "1a", 0.7421, 0.6615, 0.3142], ["F", "1a", 0.4042, 0.8418, 0.0665], ["F", "1a", 0.6307, 0.954, 0.5415], ["F", "1a", 0.8825, 0.0284, 0.7837], ["F", "1a", 0.9195, 0.1751, 0.2011]], "relaxed_in": "r²SCAN+U (U = 1 eV on V)", "starting_structure": "a calculated one from the Materials Project"}, "ground_state": {"method": "r²SCAN+U", "program": "dft", "energy_above_hull_meV_per_atom": 94, "magnetic_order": "antiferromagnetic", "kind_of_order_is_decided_in_this_method": false}, "notes_on_the_results": {"notes": ["They are fitted to E = −Σ J e·e over pairs of unit vectors, so a positive J favours parallel spins. There are 16 couplings, out to 8.8 Å, which take in those of longer bonds. Of the couplings, 3 are too small to tell from none, and taken as none. The fit has no separate term for 9 bonds within that reach, the shortest at 7.09 Å, so their couplings are either missing or taken in by others. The fit misses the energies by 0.01 meV per spin, where those energies span 3.4 meV per spin.", "All of one atom's couplings add up to: V2 +2.78, V4 +3.39 meV. In such a sum each counts as positive where it favours this order. In the model, parallel spins lie 0.37 meV per spin above this order, with the structure held.", "This order isn't quite stable in the model, but cooling it in UppASD finds nothing that is lower by a thousandth of its energy.", "In a classical Monte Carlo (UppASD) it orders at 7.2 K, against 12 K in mean field. In one direction the order has next to no stiffness, so the Monte Carlo's figure depends much on the shape of the sample that was simulated, and isn't given as a value.", "The magnons are from linear spin-wave theory without anisotropy. The long waves' speed in the slowest direction couldn't be settled.", "The remaining notes are on the crystal's structure and ground state.", "The magnetic order is undecided, since the lowest states are too close to rank with confidence.", "The gap depends on the order: in r²SCAN+U and on the same k-points, another state, with a net moment of 2.0 μB per formula unit, has a gap that is 0.12 eV narrower."]}, "run_times": {"this_property": ["r²SCAN+U single point, 27 runs (spin-polarised): from 19 s (17 atoms, 90 k-points) to 60 s (34 atoms, 54 k-points) on 16 vCPUs (AMD EPYC), summing to 20 min.", "UppASD, classical Heisenberg Monte Carlo temperature scan with the model's ground state and spin waves (4 spins and 26 couplings per cell, supercells of some thousands of spins): 65 s on 16 vCPUs (AMD EPYC).", "Together these used 5.5 vCPU-hours."]}}